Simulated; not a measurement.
{"formula": "CsPb2IF4", "space_group": "P4/mmm", "property": "band gap", "method": {"name": "HSE06, without phonons or spin–orbit coupling, but for the values that name the coupling", "program": "dft", "known_error": "In our tests on ten halides of Tl or Pb, HSE06 without spin–orbit coupling missed the measured gap by 0.3 eV on average, either way."}, "notes": ["The change that spin–orbit coupling makes to the gap is from HSE06 made self-consistent with it.", "In our tests on five halides of Tl or Pb, HSE06's gap with the coupling was 0.4 to 1.0 eV narrower than the measured one."], "values": {"band_gap_eV": 3.16, "gap_type": "indirect", "valence_top_at": "X", "conduction_bottom_at": "Γ", "least_direct_gap_eV": 3.54, "least_direct_gap_at": "Γ", "band_gap_with_spin_orbit_eV": 2.79, "least_direct_gap_with_spin_orbit_eV": 2.94}, "structure": {"cell": {"a": 4.19, "c": 10.954}, "sites": [["Cs", "1a", 0, 0, 0], ["Pb", "2h", 0.5, 0.5, 0.2993], ["I", "1b", 0, 0, 0.5], ["F", "4i", 0, 0.5, 0.1959]], "relaxed_in": "r²SCAN", "starting_structure": "a calculated one from the Alexandria database"}, "ground_state": {"method": "r²SCAN", "program": "dft", "energy_above_hull_meV_per_atom": 35, "band_gap_eV": 2.68, "band_gap_with_spin_orbit_eV": 2.31, "magnetic_order": "none"}, "run_times": {"this_property": ["HSE06 single point, 2 runs (8 atoms): 3 s (16 k-points) and 18 s (64 k-points) on 16 vCPUs.", "HSE06+SOC single point (8 atoms, 16 k-points): 22 s on 16 vCPUs (Intel Xeon).", "Together these used 11 vCPU-minutes."]}}